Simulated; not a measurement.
{"formula": "Ti2VO6", "space_group": "P4_2/mnm", "property": "surface energy and band edges", "of": {"face": "(1 0 0)", "termination": "3 O, with Ti2V at 0.90 Å beneath it as cut"}, "method": {"name": "r²SCAN+U (U = 1.4 eV on Ti and 1 eV on V) on a slab", "program": "dft", "known_error": "Magnets with a gap are untested, and on ten faces of other crystals ionisation energies were on average 0.8 eV too low in r²SCAN and 0.4 eV off in HSE06, and up to 1.7 and 1.1 too low. No slab in those tests had a U."}, "notes": ["The slab was started in the crystal's magnetic order, and no other was tried at the face.", "The band edges are the crystal's own, and leave out the face's states in the gap.", "The moments are sizes, for each element's outermost atoms, however deep those lie. Each is within a sphere whose radius is about 0.4 of its atom's shortest bond, so a change in that bond at the face changes the value by that alone.", "The cut breaks 9.9 Ti–O (1.96 Å) and 4.9 V–O (1.91 Å) bonds per nm², for the two new faces together.", "The slab is bare and stoichiometric. A learned potential (PET-OMat) chose its cut and starting positions, from which r²SCAN+U relaxed it, with its middle held. A reconstruction may have been missed.", "The remaining notes are on the crystal's structure and ground state.", "r²SCAN+U can choose the wrong magnetic order, or give one to a crystal that really has none.", "A U can give moments to a compound with one d electron that really has none, as it does the metal SrVO₃, and VO₂, whose ions really pair."], "caution": "Some of these results are doubtful; see the notes after them.", "values": {"surface_energy_J_per_m2": 0.95, "ionisation_energy_eV": 6.87, "electron_affinity_eV": 5.59, "gap_at_face_eV": 0.72, "filled_surface_states_above_valence_top_eV": 0.57, "tensile_surface_stress_averaged_over_directions_N_per_m": 0.2, "outer_atoms_move_out_from_slab_middle_A": {"O": 0.06}, "moment_within_spheres_of_topmost_atoms_μB": {"V": 0.73}, "their_moment_within_spheres_in_the_crystal_μB": {"V": 0.81}}, "structure": {"cell": {"a": 4.549, "c": 8.904}, "sites": [["Ti", "4e", 0, 0, 0.3308], ["V", "2a", 0, 0, 0], ["O", "4f", 0.2968, 0.2968, 0], ["O", "8j", 0.3043, 0.3043, 0.3332]], "relaxed_in": "r²SCAN+U (U = 1.4 eV on Ti and 1 eV on V)", "starting_structure": "a calculated one from the Alexandria database", "slab": {"atoms": 108, "thickness_A": 27.3, "surface_cell": {"a": 4.55, "b": 8.9, "gamma": 90.0}}}, "ground_state": {"method": "r²SCAN+U", "program": "dft", "energy_above_hull_meV_per_atom": 21, "magnetic_order": "antiferromagnetic"}, "notes_on_the_results": {"notes": ["Those differ slightly, which adds to the error of any difference between the runs, and can by itself fail a check.", "Shaken and relaxed in DFT, the crystal itself gains a little by distorting, which may have lowered this surface energy by up to 0.04 J/m².", "A calculation of the band edges in HSE06 failed.", "The surface stress isn't converged with thickness: a thinner slab gives 0.7 N/m.", "In the slab's middle, the orbitals that have a U started from the crystal's own filling. Near its faces they went on from a thinner slab's, which had started from that too. The free atoms were slightly shaken. Some or all of the outer V ions ended in another filling than the crystal's. The outer ions' other fillings weren't searched, and one may lie lower."]}, "run_times": {"this_property": ["The learned potential PET-OMat, first guess at the structure, which DFT may not use (36 atoms): 13 s on 4 vCPUs (AMD EPYC).", "The learned potential PET-OMat, screening and relaxations of candidate slabs, 5 runs: from 10 s (at most 96 atoms) to 9.2 min (at most 200 atoms, 8 faces) on 16 vCPUs, summing to 16 min.", "r²SCAN+U relaxation in a fixed cell, 12 runs (spin-polarised): from 2.3 min (36 atoms, 108 k-points, 8 steps) to 26 min (108 atoms, 15 k-points, cell with vacuum, 10 steps) on 16 vCPUs, summing to 91 min.", "r²SCAN+U relaxation in a fixed cell, 2 runs (spin-polarised, cell with vacuum): 20 min (216 atoms, 6 k-points, 11 steps) and 38 min (180 atoms, 9 k-points, 9 steps) on 32 vCPUs (Intel Xeon).", "r²SCAN+U single point, 18 runs (spin-polarised): from 14 s (36 atoms, 48 k-points) to 29 min (216 atoms, 12 k-points, cell with vacuum) on 16 vCPUs, summing to 84 min.", "r²SCAN+U single point with band energies, 5 runs (spin-polarised): from 33 s (36 atoms, 45 k-points, bands at 1 k-point) to 49 min (216 atoms, 12 k-points, bands at 17 k-points, cell with vacuum) on 16 vCPUs, summing to 92 min.", "HSE06 single point with band energies (36 atoms, 45 k-points, bands at 8 k-points, spin-polarised): 3.6 min on 32 vCPUs (AMD EPYC).", "HSE06 single point, with its SCF unconverged (144 atoms, 4 k-points, spin-polarised, cell with vacuum): 73 min on 32 vCPUs (Intel Xeon).", "HSE06 single point, out of memory (144 atoms, 4 k-points, spin-polarised, cell with vacuum): 1.9 min on 16 vCPUs (Intel Xeon).", "HSE06 single point, unfinished (72 atoms, 8 k-points, spin-polarised, cell with vacuum): 20 h on 16 vCPUs (Intel Xeon).", "HSE06 single point, unfinished, 2 runs (108 atoms, 4 k-points, spin-polarised, cell with vacuum): 5.0 to 7.5 h each on 32 vCPUs (Intel Xeon).", "r²SCAN+U single point (180 atoms, 9 k-points, spin-polarised, cell with vacuum): 1.9 h on 32 vCPUs (Intel Xeon).", "Together these used 927 vCPU-hours.", "These runs were for 4 cuts of its faces together."]}}